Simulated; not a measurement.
{"formula": "Ti2RuCu", "space_group": "P4/mmm", "property": "Bader charges", "method": {"name": "r²SCAN, with Bader's analysis of the density", "program": "our DFT code", "known_error": "In our tests on over 100 crystals, our DFT code's and VASP's mean charges of an element differed by 0.01 e in the median, and by about 0.3 e at most, in perchlorates, where our DFT code's match a calculation with all the electrons."}, "notes": ["A Bader charge is not an oxidation state: in a salt it's usually smaller, and in an alloy it also counts how the atoms share the space.", "Our own script averages the atoms' charges, and gives any maximum of the density on a bond between two like atoms of a non-metal or metalloid to those atoms.", "Electrons between the atoms, as in an electride, count as an atom's unless the density has a maximum there."], "values": {"mean_charges_e": {"Ti": 1.35, "Ru": -1.71, "Cu": -1.0}, "mean_basin_volumes_Å3": {"Ti": 10.0, "Ru": 21.3, "Cu": 16.1}}, "structure": {"cell": {"a": 4.322, "c": 3.07}, "sites": [["Ti", "2e", 0, 0.5, 0.5], ["Ru", "1a", 0, 0, 0], ["Cu", "1c", 0.5, 0.5, 0]], "relaxed_in": "r²SCAN", "starting_structure": "a calculated one from the Alexandria database"}, "ground_state": {"method": "r²SCAN", "program": "our DFT code", "energy_above_hull_meV_per_atom": 78, "magnetic_order": "none"}, "run_times": {"this_property": ["Our DFT code, r²SCAN single point with Bader charges (4 atoms, 3,630 k-points): 36 s on 4 vCPUs (Intel Xeon)."]}}